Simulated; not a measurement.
{"formula": "Ni3AuN", "space_group": "Cmmm", "property": "Mössbauer parameters", "of": {"nucleus": "197Au"}, "method": {"name": "r²SCAN", "program": "dft", "known_error": "Those of linear gold(I) were 11 to 38% too small, and those of square-planar gold(III) up to 1.9 mm/s off, most of all where the measured one is near zero."}, "notes": ["Spin–orbit coupling is left out, which can move the gradients at and beside Au. In our tests it moved some heavy elements' by next to nothing, and Bi's in Bi₂Se₃ by over half."], "structure": {"cell": {"a": 5.395, "b": 11.012, "c": 3.737}, "sites": [["Ni", "4e", 0.25, 0.25, 0], ["Ni", "4g", 0.2334, 0, 0], ["Ni", "4j", 0, 0.1262, 0.5], ["Au", "4j", 0, 0.3738, 0.5], ["N", "4i", 0, 0.1304, 0]], "relaxed_in": "r²SCAN", "starting_structure": "a calculated one from the Alexandria database"}, "values": {"sites": {"Au": {"isomer_shift_mm_per_s": null, "quadrupole_splitting_mm_per_s": 0.09, "Vzz_1e21_V_per_m2": 0.84, "asymmetry": 0.22, "Vzz_axis": "along a (towards a neighbouring Ni)"}}}, "ground_state": {"method": "r²SCAN", "program": "dft", "energy_above_hull_meV_per_atom": 46, "magnetic_order": "none"}, "notes_on_the_results": {"notes": ["The parameters are for atoms at rest. Velocities are for the γ ray of 77.3 keV. The splitting has the sign of eQVzz, for the ground level's tabulated quadrupole moment Q of +547 mb (Stone, IAEA, INDC(NDS)-0833, 2021).", "At Au the isomer shift comes out as +1.43 mm/s.", "By Löwdin's projections in the DFT code, Au's d orbitals hold 9.76 electrons, and dxy + dx²−y² − (dxz + dyz)/2 − dz² is 0.00, with z along the axis of Vzz. These counts move charge from anions to cations, so they compare only between sites with like neighbours, and to about 0.03 electron. A positive imbalance makes Vzz more positive, but uneven p orbitals, which aren't counted, often outweigh it.", "The isomer shift is against a source in Pt, from the density at the nucleus by a straight line that is fitted to the measured shifts of 12 sites. It misses those by nearly a fifth of their range, so the shift isn't given as a value.", "The remaining notes are on the crystal's structure and ground state.", "The crystal lies 46 meV per atom above another structure of this formula, one built by analogy with a form of Ni₃CuN, in space group Pm-3m."]}, "run_times": {"this_property": ["r²SCAN single point with electric field gradients (10 atoms, 3,510 k-points): 2.5 min on 4 vCPUs (Intel Xeon).", "r²SCAN single point with electric field gradients on a coarser k-mesh as a check (10 atoms, 1,800 k-points): 2.2 min on 4 vCPUs (Intel Xeon).", "r²SCAN single point (10 atoms, 880 k-points): 47 s on 4 vCPUs (Intel Xeon).", "Together these used 22 vCPU-minutes."]}}